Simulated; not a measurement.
{"formula": "LaFe4Sb12", "space_group": "Im-3", "property": "relaxed structure and ground state", "method": {"name": "HSEsol", "program": "dft", "in_general": "The crystal is relaxed with density functional theory in a plane-wave PAW code, using HSEsol, a hybrid of PBEsol with a quarter of exact exchange at short range, with spin. DFT starts from a learned potential's guess (PET-MAD or PET-OMat) where that lies near the starting structure, and from the starting structure too where the guess goes far. A few collinear magnetic orders are tried wherever a moment survives, and the relaxation keeps the starting symmetry unless such an order lowers it. All this is at 0 K, for perfectly ordered crystals, without zero-point energy, spin–orbit coupling, a Hubbard U or long-range dispersion forces. Here r²SCAN relaxes each crystal first and searches its magnetic orders. HSEsol then relaxes it again on a coarser k-mesh, and its energy is corrected to the usual mesh by the change that r²SCAN shows between the two. In HSE06, where we tested it, that leaves an error of about 2 meV per atom in an insulator, and up to 20 in a metal. Where both functionals give a crystal no moments and a gap of over 0.15 eV, and r²SCAN shows that the coarser mesh displaces its structure, that is corrected in the same way.", "caveats": ["In a magnetic alloy or element, HSEsol has several states of the d orbitals, and one of lower symmetry may lie below this one. In our tests in HSE06 one did in four of eight such metals, by 0.04 to 0.21 eV per atom. Opposed spins can themselves lower the symmetry and reach such a state, so the difference between the two orders may be off by as much.", "HSEsol keeps HSE06's screening length, which HSE06's authors chose partly by its agreement with 13 solids' measured band gaps."]}, "notes": ["In a magnetic alloy or element, HSEsol has several states of the d orbitals, and one of lower symmetry may lie below this one. In our tests in HSE06 one did in four of eight such metals, by 0.04 to 0.21 eV per atom. Opposed spins can themselves lower the symmetry and reach such a state, so the difference between the two orders may be off by as much.", "HSEsol began from r²SCAN's result, and ran on a coarser k-mesh. Its energy is corrected to the usual mesh by the change that r²SCAN shows between the two, which in a metal leaves it uncertain by 5 to 20 meV per atom."], "caution": "Some of these results are doubtful; see the notes after them.", "values": {"volume_Å3_per_atom": 22.31, "density_g_per_cm3": 7.98, "formation_energy_eV_per_atom": -0.117, "band_gap_eV": 0.0, "magnetic_order": "antiferromagnetic", "net_spin_moment_μB_per_formula_unit": 0.0, "largest_atomic_spin_moment_μB": 1.87}, "structure": {"cell": {"a": 9.12}, "sites": [["La", "2a", 0, 0, 0], ["Fe", "8c", 0.25, 0.25, 0.25], ["Sb", "24g", 0, 0.1595, 0.3377]], "relaxed_in": "HSEsol", "starting_structure": "a calculated one from the Materials Project", "before_relaxation": {"space_group": "Im-3", "cell": {"a": 9.139}, "sites": [["La", "2a", 0, 0, 0], ["Fe", "8c", 0.25, 0.25, 0.25], ["Sb", "24g", 0, 0.1626, 0.3357]]}}, "notes_on_the_results": {"notes": ["Relaxed LaFe₄Sb₁₂: space group Im-3, 17 atoms in the primitive cell, 22.31 Å³ per atom, 7.98 g/cm³", "Neighbours: La has 12 Sb at 3.41 Å [distorted icosahedron]. Fe has 6 Sb at 2.55 Å [octahedron, angles 85 to 95°]. Sb has 2 Fe at 2.55 Å (126° apart), 2 Sb at 2.91 and 2.96 Å and 1 La at 3.41 Å. The shortest La–Fe distance is 3.95 Å.", "Formation energy: −0.117 eV per atom, from double hcp La (space group P6_3/mmc), ferromagnetic bcc Fe (space group Im-3m) and rhombohedral Sb (space group R-3m).", "Magnetism: antiferromagnetic, with no net moment. Spins are opposed in all of the Fe–Fe pairs at 4.56 Å and in none at 6.45 Å. The spins form alternating (111) layers, 2.6 Å apart. The moments within atomic spheres, whose radii are about 0.4 of each atom's shortest bond and so grow with it, are Fe ±1.87 μB. r²SCAN searched the magnetic orders from ten collinear starts, and its best with opposed spins was then relaxed in HSEsol, as were parallel spins. In HSEsol it lies 101 meV per Fe below them, give or take 85 on these k-meshes. In r²SCAN itself, the best order with opposed spins lies 16.5 meV per Fe below parallel spins.", "r²SCAN had relaxed the crystal to 22.70 Å³ per atom.", "Band gap (HSEsol): none, so it is a metal. The run keeps the crystal's symmetry, so it would miss a gap that needs orbitals or charges to order."]}, "run_times": {"this_calculation": ["r²SCAN single point, 8 runs: from 10 s (17 atoms, 16 k-points, spin-polarised) to 23 s (34 atoms, 2×2×2 k-mesh, spin-polarised) on 4 vCPUs (AMD EPYC), summing to 2.2 min.", "r²SCAN single point, 13 runs (spin-polarised): from 9 s (17 atoms, 5×5×5 k-mesh, light settings) to 28 s (34 atoms, 128 k-points) on 16 vCPUs (AMD EPYC), summing to 4.3 min.", "r²SCAN relaxation, 4 runs (spin-polarised): from 12 s (17 atoms, 5×5×5 k-mesh, 4 steps) to 45 s (34 atoms, 54 k-points, 6 steps) on 16 vCPUs (AMD EPYC), summing to 89 s.", "r²SCAN single point (17 atoms, 5×5×5 k-mesh, spin-polarised, light settings): 31 s on 16 vCPUs (AMD EPYC).", "HSEsol single point, 2 runs (34 atoms, 2×2×2 k-mesh, spin-polarised): 9.5 to 15 min each on 32 vCPUs (Intel Xeon).", "HSEsol single point, 4 runs (17 atoms, 16 k-points, spin-polarised): 2.9 to 7.9 min each on 16 vCPUs (AMD EPYC), summing to 21 min.", "HSEsol relaxation (34 atoms, 2×2×2 k-mesh, spin-polarised, 6 steps): 42 min on 32 vCPUs (Intel Xeon).", "HSEsol relaxation (17 atoms, 16 k-points, spin-polarised, 5 steps): 19 min on 16 vCPUs (Intel Xeon).", "Together these used 48 vCPU-hours."]}}